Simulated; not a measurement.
{"formula": "BeSnAs2", "space_group": "I-42d", "property": "point defect", "of": {"defect": "As vacancy"}, "method": {"name": "HSE06 supercell at one k-point, with the atoms held where r²SCAN left them after a search in PBEsol, and corrected for its size", "program": "VASP 6.6.1, with our DFT code for the band gap and the permittivities, our DFT code for the step to the valence-band top, and pydefect 0.10.1 for the correction", "known_error": "Seven anion vacancies' levels were 0.5 eV from measured ones on average. Any check of this hybrid's levels against measurement, here or in the notes, used r²SCAN's step from the supercell's highest filled level to the valence-band top. None was repeated with the hybrid's own step, which is used here. That step is calculated in our DFT code, and is taken to be the same in VASP."}, "notes": ["Charges from +3 to −1 were calculated, in a supercell of 48 atoms whose images lie 10.5 Å apart. There, at one mean-value k-point, away from Γ, VASP relaxed twelve defect structures with PBEsol, and then, with r²SCAN, the best at each charge that the defect held. A relaxation stops, often at its first step in the second functional, once it is predicted to gain under 4 meV more in the first or 8 meV in the second, and that gain is counted. One that runs out of steps may have up to 50 meV left. The size correction (after Kumagai and Oba) uses a static permittivity of 13.2 to 13.3 by axis.", "The remaining notes are on the crystal's structure and ground state.", "With spin–orbit coupling a gap in r²SCAN is usually too narrow, so it needn't be nearer the real one than the gap without."], "values": {"host_band_gap_eV": 1.33, "stable_charges": [1, 0, -1], "transition_levels": [{"charges": "+1/0", "above_valence_band_eV": 0.35, "below_conduction_band_eV": 0.98}, {"charges": "0/-1", "above_valence_band_eV": 0.73, "below_conduction_band_eV": 0.6}]}, "structure": {"cell": {"a": 5.613, "c": 11.295}, "sites": [["Be", "4a", 0, 0, 0], ["Sn", "4b", 0, 0, 0.5], ["As", "8d", 0.1974, 0.25, 0.125]], "relaxed_in": "r²SCAN", "starting_structure": "a calculated one from the Materials Project"}, "ground_state": {"method": "r²SCAN", "program": "our DFT code", "energy_above_hull_meV_per_atom": 0, "magnetic_order": "none"}, "notes_on_the_results": {"notes": ["VASP then ran HSE06 on three of the defect's structures and on the perfect cell, with the atoms held. Those are the states that were stable in r²SCAN or might become so, and the hybrid hasn't tested any other charge. The valence-band top is the perfect cell's highest level, moved by HSE06's own step from its k-point to the true top, and the gap of 1.3 eV is HSE06's by our DFT code. These values leave out spin–orbit coupling, which narrows the ground state's gap by 0.11 eV. The step from the perfect cell's highest filled level to the valence-band top is 0.62 eV, by two HSE06 runs in our DFT code on r²SCAN's structures: the perfect supercell at its one k-point, and the crystal's own cell on a k-mesh. Having only one k-point shifts that level, usually downwards through the exact exchange, and counting the step from it cancels that error.", "As the Fermi level rises through the gap, the defect's charge goes from +1 to 0, then −1. (+1/0) lies 0.35 eV above the valence-band top and 0.98 eV below the conduction-band bottom. (0/−1) lies 0.73 eV above the valence-band top and 0.60 eV below the conduction-band bottom.", "Counting from the valence-band top, the study from r²SCAN's energies, in the same gap, has (+1/0) at 0.29 eV; (0/−1) at 0.72 eV.", "At a charge of +1, its 2 nearest Be (at first 2.28 Å away) move about 0.5 Å outwards, and its 2 nearest Sn (at first 2.62 Å away) move about 0.25 Å inwards. At a charge of 0, with one unpaired electron and 69% of the atoms' spin on two Sn and two As, its 2 nearest Be (at first 2.28 Å away) move about 0.45 Å outwards, and its 2 nearest Sn (at first 2.62 Å away) move about 0.35 Å inwards. At a charge of −1, its 2 nearest Be (at first 2.28 Å away) move about 0.4 Å outwards, and its 2 nearest Sn (at first 2.62 Å away) move about 0.4 Å inwards.", "The remaining notes are on the crystal's structure and ground state.", "At its size, the gap in r²SCAN is typically 20 to 40% too narrow, by our tests, and can be under half the real one."]}, "run_times": {"this_property": ["Our DFT code, r²SCAN single point (8 atoms, 75 k-points): 9 s on 4 vCPUs (Intel Xeon Platinum 8375C).", "Our DFT code, HSE06 single point with band energies, 2 runs (8 atoms, 75 k-points, bands at 1 k-point): 29 s each on 16 vCPUs.", "Our DFT code, r²SCAN single point with band energies (8 atoms, 5×5×5 k-mesh, bands at 4 k-points): 6 s on 4 vCPUs (AMD EPYC).", "Our DFT code, r²SCAN DFPT Γ-point phonons, permittivity and Born charges with their ground state (8 atoms, 147 k-points, 8×8×8 k-mesh for the density and further k-points of its own for the field's response): 5.8 min on 4 vCPUs (Intel Xeon Platinum 8375C).", "pydefect, finite-size charge corrections, 13 runs: 2 to 3 s each on 4 vCPUs (AMD EPYC), summing to 30 s.", "Our DFT code, HSE06 single point of the perfect supercell for the step to the valence-band top (48 atoms, 1 k-point): 18 s on 16 vCPUs (Intel Xeon).", "Our DFT code, HSE06 single point with band edges for the step to the valence-band top (8 atoms, 125 k-points): 18 s on 16 vCPUs (Intel Xeon).", "Its runs, timed or not, include those on the perfect crystal, and the semilocal search for the defect's structures."]}}